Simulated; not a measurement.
{"material": "amorphous Ge₁₇As₇Se₇₆", "family": "infrared chalcogenide glasses", "design": {"base": "Se", "second": "As", "second_percent": 7, "third": "Ge", "third_percent": 17, "fourth": null, "fourth_percent": 0}, "nominal_atomic_percent": {"As": 7.0, "Ge": 17.0, "Se": 76.0}, "method": "One cell of this glass, which learned potentials quenched from the melt and DFT then relaxed. One cell's values scatter about the glass's. The melts were cooled under a load, which was chosen to bring six trial glasses near their measured densities. So fast a quench leaves more disorder than a real glass has, and the composition may really crystallise or unmix. VASP then calculated the cells in r²SCAN+rVV10 at one k-point, without spin. A cell counts as relaxed if no force is over 0.15 eV/Å. A learned potential proposes how the ions follow a strain or a field, and directions in which it slides are pinned. That can leave one cell's modulus a fifth too high. The moduli are Voigt's averages, an upper bound. Neighbours are counted within 0.4 Å of the sum of their covalent radii but not across four-membered rings, and their means are over the atoms. The mean bond length averages each kind of bond's median. The formation energy is from the elements' crystals and molecules, whose runs had their own cutoff and k-meshes, with no correction. The electrons' responses are plain r²SCAN's. The spectrum is of independent electrons on a finer mesh, with the empty bands raised by HSE06's shift. Tauc's line is fitted where α is 100,000 to 400,000 per cm. The index is at 1550 nm, from that spectrum alone. The index leaves out the defects' absorption, below the Tauc gap or under 0.25 eV in r²SCAN. A nearly gapless cell's index can be a fifth from the others'.", "check_against_measurements": {"summary": "Against measurements on chalcogenide films and glasses, this method's mean error, and its root-mean-square error in a change, were: density 3% low and 4% (32 cases, and 1 with no value); Young's modulus 14% low and 20% (32 cases); index 7% high and 11% (18 cases); dielectric constant κ 4% high and 24% (8 cases, and 2 with no value); Tauc gap 22% low and 29% (27 cases). Over amorphous materials of all sorts, they were 1% high and 2% for 50 bond lengths, and 1% high and 13% for 53 coordination numbers. Between like materials the Tauc gap did no better than predicting no change. There were too few cases to judge dielectric constant κ. No formation energy or thermal conductivity was compared.", "properties": {"density": {"bar": "met", "least_change_taken_as_resolved": "10%"}, "Young's modulus": {"bar": "missed, with an error in a change of 20%, against a bar of 13% and 44% for predicting no change", "least_change_taken_as_resolved": "22%"}, "refractive index": {"bar": "missed, with an error in a change of 11%, against a bar of 3.5% and 22% for predicting no change", "least_change_taken_as_resolved": "13%"}, "mean bond length": {"bar": "missed, with an error in a change of 2.7% among films, against a bar of 2% and 22% for predicting no change", "least_change_taken_as_resolved": "4%"}, "mean coordination number": {"bar": "missed, with an error in a change of 13% (15% among films), against a bar of 10% and 69% for predicting no change", "least_change_taken_as_resolved": "17%"}}, "failed": {"Tauc gap, between like materials": "an error in a change of 29%, against a bar of 9% and 24% for predicting no change"}}, "atoms_in_the_cell": {"As": 8, "Ge": 17, "Se": 77}, "density_g_per_cm3": 4.252, "youngs_modulus_gpa": 12.213, "mean_coordination": 2.412, "mean_bond_length_angstrom": 2.385, "formation_energy_ev_per_atom": -0.1, "bulk_modulus_gpa": 11.958, "shear_modulus_gpa": 4.592, "failures": [], "structure_from_the_learned_potential": {"cubic_cell_side_angstrom": 14.569, "positions_angstrom": {"As": [[7.873, 6.458, 12.677], [7.325, 9.557, 13.087], [5.919, 5.223, 4.749], [0.325, 11.329, 0.256], [2.403, 9.545, 2.153], [12.903, 12.7, 8.995], [12.513, 5.443, 10.749], [9.493, 4.964, 9.72]], "Ge": [[9.78, 7.644, 0.802], [8.619, 8.901, 3.87], [10.65, 1.372, 3.994], [10.264, 11.271, 8.011], [13.018, 2.887, 2.012], [4.805, 1.112, 14.18], [7.43, 12.55, 11.683], [14.02, 3.511, 13.336], [6.408, 3.385, 1.777], [6.128, 1.209, 10.77], [3.401, 13.519, 4.449], [7.839, 9.51, 7.213], [0.429, 8.401, 6.022], [11.366, 10.982, 0.665], [3.72, 12.83, 1.56], [2.173, 6.759, 4.124], [1.721, 11.944, 6.914]], "Se": [[2.761, 0.721, 5.891], [14.47, 10.728, 5.976], [8.585, 0.386, 3.364], [12.304, 14.418, 3.205], [3.791, 11.623, 5.829], [1.6, 3.042, 8.178], [6.399, 14.55, 6.289], [4.66, 2.401, 12.211], [2.311, 5.094, 11.24], [7.939, 11.787, 7.904], [11.055, 3.499, 10.81], [12.296, 0.337, 9.703], [3.426, 7.373, 2.217], [1.302, 3.91, 0.216], [14.479, 8.184, 11.17], [4.093, 10.76, 11.742], [9.282, 13.888, 11.031], [11.235, 11.31, 10.153], [5.599, 6.646, 7.826], [13.566, 11.266, 12.792], [6.844, 8.222, 8.993], [0.315, 2.441, 11.373], [9.486, 5.589, 14.204], [8.421, 1.503, 11.393], [14.487, 7.495, 3.892], [6.663, 9.139, 5.184], [11.602, 12.912, 6.959], [11.239, 7.157, 2.622], [3.937, 10.41, 9.383], [1.339, 9.189, 14.565], [10.591, 6.942, 10.565], [13.624, 7.45, 7.687], [7.974, 2.453, 0.249], [10.863, 1.724, 6.383], [4.465, 10.589, 1.478], [5.773, 5.972, 13.899], [7.986, 10.357, 10.918], [3.397, 13.8, 13.979], [4.024, 4.214, 5.915], [14.425, 4.822, 1.826], [13.307, 4.483, 6.038], [7.046, 3.207, 4.063], [13.799, 0.358, 11.535], [7.233, 5.297, 6.759], [2.353, 4.375, 4.273], [6.992, 0.323, 0.092], [8.236, 13.59, 5.285], [5.594, 2.371, 8.752], [6.458, 5.729, 1.539], [10.18, 10.739, 4.086], [9.691, 11.876, 2.084], [12.649, 1.927, 14.442], [7.138, 11.817, 13.931], [2.122, 7.387, 11.511], [11.076, 4.049, 6.517], [10.916, 9.05, 13.859], [5.536, 13.498, 10.62], [2.839, 4.898, 8.917], [13.92, 3.535, 8.168], [13.298, 10.761, 1.997], [14.064, 1.377, 3.508], [4.999, 8.83, 12.66], [14.45, 9.215, 9.097], [5.232, 13.934, 3.042], [9.624, 6.774, 4.285], [11.884, 12.669, 13.641], [2.045, 11.868, 9.262], [7.829, 8.771, 1.637], [2.74, 7.904, 6.135], [1.728, 13.053, 2.828], [13.064, 5.66, 13.094], [0.791, 14.12, 6.448], [7.474, 1.711, 7.568], [10.898, 3.46, 2.896], [10.196, 9.109, 6.998], [4.204, 2.594, 1.352], [7.524, 4.675, 11.145]]}}, "structure_relaxed_by_dft": {"cubic_cell_side_angstrom": 14.566, "positions_angstrom": {"As": [[7.809, 6.473, 12.722], [7.345, 9.569, 13.063], [5.978, 5.219, 4.766], [0.302, 11.356, 0.262], [2.394, 9.538, 2.141], [12.971, 12.801, 8.926], [12.591, 5.338, 10.825], [9.477, 4.803, 9.739]], "Ge": [[9.763, 7.665, 0.849], [8.586, 8.896, 3.909], [10.674, 1.451, 4.036], [10.263, 11.29, 8.0], [13.118, 2.895, 2.06], [4.865, 1.075, 14.15], [7.426, 12.602, 11.621], [14.036, 3.534, 13.383], [6.448, 3.348, 1.811], [6.066, 1.263, 10.684], [3.429, 13.491, 4.446], [7.778, 9.557, 7.213], [0.391, 8.366, 6.04], [11.337, 10.976, 0.686], [3.766, 12.786, 1.548], [2.142, 6.714, 4.138], [1.754, 11.91, 6.94]], "Se": [[2.744, 0.692, 5.889], [14.506, 10.704, 5.958], [8.641, 0.435, 3.324], [12.316, 14.453, 3.283], [3.836, 11.615, 5.876], [1.607, 3.016, 8.159], [6.406, 0.013, 6.254], [4.634, 2.407, 12.216], [2.242, 5.082, 11.313], [7.945, 11.829, 7.931], [11.088, 3.42, 10.869], [12.278, 0.426, 9.629], [3.415, 7.362, 2.249], [1.37, 3.918, 0.195], [14.4, 8.164, 11.176], [4.178, 10.741, 11.589], [9.262, 13.964, 10.977], [11.333, 11.368, 10.09], [5.572, 6.688, 7.785], [13.514, 11.248, 12.807], [6.748, 8.303, 8.997], [0.242, 2.527, 11.35], [9.414, 5.608, 14.237], [8.35, 1.57, 11.315], [14.466, 7.489, 3.885], [6.604, 9.197, 5.183], [11.601, 12.909, 6.915], [11.206, 7.197, 2.677], [3.955, 10.261, 9.243], [1.313, 9.198, 14.555], [10.682, 6.807, 10.381], [13.513, 7.427, 7.658], [8.024, 2.446, 0.274], [10.836, 1.796, 6.417], [4.484, 10.527, 1.468], [5.684, 5.968, 13.959], [8.019, 10.397, 10.899], [3.457, 13.743, 13.961], [4.054, 4.232, 5.929], [14.528, 4.839, 1.846], [13.314, 4.487, 5.977], [7.095, 3.182, 4.111], [13.665, 0.446, 11.532], [7.28, 5.376, 6.79], [2.436, 4.336, 4.231], [7.065, 0.301, 0.062], [8.271, 13.64, 5.249], [5.56, 2.484, 8.676], [6.429, 5.703, 1.566], [10.18, 10.706, 4.122], [9.655, 11.832, 2.124], [12.755, 1.878, 14.506], [7.136, 11.853, 13.873], [2.053, 7.389, 11.501], [11.088, 4.132, 6.534], [10.958, 9.012, 13.9], [5.519, 13.542, 10.544], [2.799, 4.869, 9.0], [13.921, 3.466, 8.088], [13.27, 10.834, 2.024], [14.111, 1.367, 3.58], [5.005, 8.841, 12.627], [14.347, 9.178, 9.083], [5.286, 13.87, 3.035], [9.561, 6.744, 4.302], [11.821, 12.654, 13.628], [2.023, 11.695, 9.289], [7.806, 8.791, 1.661], [2.678, 7.767, 6.219], [1.761, 12.987, 2.823], [13.004, 5.663, 13.207], [0.788, 14.059, 6.4], [7.431, 1.794, 7.488], [10.988, 3.525, 2.921], [10.13, 9.097, 7.043], [4.267, 2.525, 1.366], [7.498, 4.688, 11.178]]}}, "run_times": ["melt and quench on a learned NEP in LAMMPS, and an anneal on PET-MAD-S 1.6, 6 runs (97 to 102 atoms): 922 to 1,156 s each on 4 vCPUs (AMD EPYC).", "r²SCAN+rVV10 relaxation in VASP, 6 runs (97 to 102 atoms): 241 to 1,793 s each on 16 vCPUs (AMD EPYC, Intel Xeon).", "r²SCAN response to a field in VASP, 4 runs (97 to 102 atoms): 1,547 to 3,221 s each on 16 vCPUs (AMD EPYC).", "r²SCAN+rVV10 force constants in VASP, 4 runs (97 to 102 atoms): 674 to 777 s each on 16 vCPUs (AMD EPYC).", "r²SCAN+rVV10 elastic constants in VASP, 6 runs (97 to 102 atoms): 1,006 to 2,025 s each on 16 vCPUs (AMD EPYC).", "HSE06 levels in VASP, 4 runs (97 to 102 atoms): 200 to 320 s each on 16 vCPUs (AMD EPYC).", "r²SCAN optical spectrum in VASP, 4 runs (97 to 102 atoms): 684 to 1,839 s each on 16 vCPUs (AMD EPYC)."]}